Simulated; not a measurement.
{"series": "H, at the dangling bond that H195 leaves in a stack of amorphous HfO₂ on monolayer MoS₂, and in stacks of the same bonding, by the sheet's metal", "what_changes": "the sheet's metal", "about": "These values are gathered from the members' own records, and the series may have further members that aren't given here. A pair of members is compared in the methods that have both. The methods disagree on it if two put it in opposite orders, each by more than any stated margin, and it's otherwise too close to tell if one is within that margin. Signs are counted likewise. A percentage is null where the mean size is within the margin. Agreement between methods doesn't show that they're right.", "quantities": [{"quantity": "the binding energy against the free atoms or radicals, in eV, with the Fermi level at mid-gap in the material that each member names", "methods_and_checks": [{"for": ["Mo: a dangling bond on O, backed by two Hf, with monolayer MoS₂"], "about": "Plane-wave PAW DFT, with waves that fade out about a cutoff of 510 eV and end at 561, the one k-point (¼, ¼, ¼) and 0.01 eV of Gaussian smearing. The meta-GGA r²SCAN and the screened hybrid HSE06 each relaxed all the atoms, at a fixed lattice. In this stack r²SCAN has rVV10 and HSE06 has D3(BJ), and the others have no dispersion. In the model that corrects for periodic images, the sheet has its bulk crystal's permittivities over one layer's spacing, and a further 0.6 Å of vacuum, with smoothed edges, parts it from the insulator on each side. That width was fitted to the far atoms' potentials in 58 charged states of such stacks with glasses, and in five with h-BN. The learned potential PET-MAD proposed the forms. Each defect is in its lowest held charge, and a group such as OH is whole unless a note says otherwise. A layer's band edges are calculated apart, in the same functional on a k-mesh, and lined up by the potential at its inner atoms. They are the bulk material's, and lack a thin layer's confinement, though a monolayer's are those of the lone sheet. A crystal's have r²SCAN's shift from spin–orbit coupling, which nothing else has, and a glass's lie in the tails of its bands. Against 10 measured activation energies of H₂'s reaction with dangling bonds and of the H's loss, with zero-point terms, HSE06 was 0.35 eV off on average (16% of their size). That missed our marks, but beat predicting no change between like cases. The others' mean misses were: HISS 0.36 eV (17%), r²SCAN 0.39 eV (18%). At the Si and Ge of a channel, its barriers counted from H₂ in the gas were on average 0.33 eV too low (21%), and its energies to free an H atom 0.48 eV too high (18%). Some of the measured barriers count from H₂ dissolved in the oxide, which could move that first error by 0.1 eV (6%) either way. Those are all in Si, SiGe, SiC or SiO₂, and no other material's, passivant's or step's energy was checked. r²SCAN's anharmonic X–H stretches were on average 2.6% from 12 measured ones, some of them on free surfaces. That failed our check, as it did no better between like cases than predicting no change. Against 10 measured levels of dangling bonds at Si and SiC under SiO₂, HSE06 was 0.58 eV off on average (28% of the gap). That failed our check, as it did no better between like cases than predicting no change. On Si its +1/0 levels were on average 0.31 eV too low (28%), and its 0/−1 levels 0.13 eV too high (12%). On SiC those of a C adatom over a second-layer C, which may not be the measured centre, were 2.01 eV too high (62%). Against 46 measured levels of main-group defects in bulk crystals, placed in the middle of such stacks' channels, HSE06 gave a value for 43, and was 0.13 eV off on average (7% of the gap). That missed our marks, but beat predicting no change between like cases. Against 24 measured levels of transition metals placed likewise, HSE06 was 0.18 eV off on average (13% of the gap). That passed our check. Against 9 measured levels in insulators, which are less surely assigned, HSE06 gave a value for 7, and was 0.54 eV off on average (8% of the insulator's calculated gap), mostly too low. That missed our marks, but beat predicting no change between like cases. Against 36 measured valence offsets at insulators, HSE06 was 0.73 eV off on average (36% of their size), mostly too low. That missed our marks, but beat predicting no change between like cases. HSE06's isotropic hyperfine couplings were a median of 22% from 9 measured ones. That missed our marks, but beat predicting no change between like cases."}, {"for": ["W: a dangling bond on O, backed by two Hf, with monolayer WS₂"], "about": "Plane-wave PAW DFT, with waves that fade out about a cutoff of 510 eV and end at 561, the one k-point (¼, ¼, ¼) and 0.01 eV of Gaussian smearing. The meta-GGA r²SCAN and the screened hybrid HSE06 each relaxed all the atoms, at a fixed lattice. In this stack r²SCAN has rVV10 and HSE06 has D3(BJ), and the others have no dispersion. In the model that corrects for periodic images, the sheet has its bulk crystal's permittivities over one layer's spacing, and a further 0.6 Å of vacuum, with smoothed edges, parts it from the insulator on each side. That width was fitted to the far atoms' potentials in 58 charged states of such stacks with glasses, and in five with h-BN. The learned potential PET-MAD proposed the forms. Each defect is in its lowest held charge, and a group such as OH is whole unless a note says otherwise. A layer's band edges are calculated apart, in the same functional on a k-mesh, and lined up by the potential at its inner atoms. They are the bulk material's, and lack a thin layer's confinement, though a monolayer's are those of the lone sheet. A crystal's have r²SCAN's shift from spin–orbit coupling, which nothing else has, and a glass's lie in the tails of its bands. Against 10 measured activation energies of H₂'s reaction with dangling bonds and of the H's loss, with zero-point terms, HSE06 was 0.35 eV off on average (16% of their size). That missed our marks, but beat predicting no change between like cases. The others' mean misses were: HISS 0.36 eV (17%), r²SCAN 0.39 eV (18%). At the Si and Ge of a channel, its barriers counted from H₂ in the gas were on average 0.33 eV too low (21%), and its energies to free an H atom 0.48 eV too high (18%). Some of the measured barriers count from H₂ dissolved in the oxide, which could move that first error by 0.1 eV (6%) either way. Those are all in Si, SiGe, SiC or SiO₂, and no other material's, passivant's or step's energy was checked. r²SCAN's anharmonic X–H stretches were on average 2.6% from 12 measured ones, some of them on free surfaces. That failed our check, as it did no better between like cases than predicting no change. Against 10 measured levels of dangling bonds at Si and SiC under SiO₂, HSE06 was 0.58 eV off on average (28% of the gap). That failed our check, as it did no better between like cases than predicting no change. On Si its +1/0 levels were on average 0.31 eV too low (28%), and its 0/−1 levels 0.13 eV too high (12%). On SiC those of a C adatom over a second-layer C, which may not be the measured centre, were 2.01 eV too high (62%). Against 46 measured levels of main-group defects in bulk crystals, placed in the middle of such stacks' channels, HSE06 gave a value for 43, and was 0.13 eV off on average (7% of the gap). That missed our marks, but beat predicting no change between like cases. Against 24 measured levels of transition metals placed likewise, HSE06 was 0.18 eV off on average (13% of the gap). That passed our check. Against 9 measured levels in insulators, which are less surely assigned, HSE06 gave a value for 7, and was 0.54 eV off on average (8% of the insulator's calculated gap), mostly too low. That missed our marks, but beat predicting no change between like cases. Against 36 measured valence offsets at insulators, HSE06 was 0.73 eV off on average (36% of their size), mostly too low. That missed our marks, but beat predicting no change between like cases. HSE06's isotropic hyperfine couplings were a median of 22% from 9 measured ones. That missed our marks, but beat predicting no change between like cases."}], "members": [{"member": "Mo: a dangling bond on O, backed by two Hf, with monolayer MoS₂", "note": "At mid-gap HSE06 has the charge −1 when bare, and 0 with the passivant. Bare: In HSE06's charge +1 every held start rebonded, so that the defect left the site at which it was made, or spread into the glass. A level to a charge that stayed includes that rearrangement, which needn't be undone when the carrier returns.", "HSE06": 4.29, "HISS": 4.43, "r²SCAN": 4.04}, {"member": "W: a dangling bond on O, backed by two Hf, with monolayer WS₂", "note": "At mid-gap HSE06 has the charge −1 when bare, and 0 with the passivant. Bare: In HSE06's charge +1 every held start rebonded, so that the defect left the site at which it was made, or spread into the glass. A level to a charge that stayed includes that rearrangement, which needn't be undone when the carrier returns.", "HSE06": 3.89, "HISS": 3.98, "r²SCAN": 3.69}], "agreement": {"margin": 0.05, "all methods": {"on_each_member's_sign": {"agree": 2, "disagree": 0}, "on_each_pair's_order": {"agree": 1, "disagree": 0}}, "HISS against HSE06": {"on_each_member's_sign": {"agree": 2, "disagree": 0}, "on_each_pair's_order": {"agree": 1, "disagree": 0}, "mean_difference": 0.115, "mean_absolute_difference_as_percent_of_the_mean_size": 2.8, "mean_absolute_difference_in_changes_between_members_as_percent_of_their_mean_size": 12.5}, "r²SCAN against HSE06": {"on_each_member's_sign": {"agree": 2, "disagree": 0}, "on_each_pair's_order": {"agree": 1, "disagree": 0}, "mean_difference": -0.225, "mean_absolute_difference_as_percent_of_the_mean_size": 5.5, "mean_absolute_difference_in_changes_between_members_as_percent_of_their_mean_size": 12.5}}}, {"quantity": "the energy that passivation takes up, in eV, with atoms exchanged with their elements and the Fermi level at mid-gap in the material that each member names", "methods_and_checks": [{"for": ["Mo: a dangling bond on O, backed by two Hf, with monolayer MoS₂"], "about": "Plane-wave PAW DFT, with waves that fade out about a cutoff of 510 eV and end at 561, the one k-point (¼, ¼, ¼) and 0.01 eV of Gaussian smearing. The meta-GGA r²SCAN and the screened hybrid HSE06 each relaxed all the atoms, at a fixed lattice. In this stack r²SCAN has rVV10 and HSE06 has D3(BJ), and the others have no dispersion. In the model that corrects for periodic images, the sheet has its bulk crystal's permittivities over one layer's spacing, and a further 0.6 Å of vacuum, with smoothed edges, parts it from the insulator on each side. That width was fitted to the far atoms' potentials in 58 charged states of such stacks with glasses, and in five with h-BN. The learned potential PET-MAD proposed the forms. Each defect is in its lowest held charge, and a group such as OH is whole unless a note says otherwise. A layer's band edges are calculated apart, in the same functional on a k-mesh, and lined up by the potential at its inner atoms. They are the bulk material's, and lack a thin layer's confinement, though a monolayer's are those of the lone sheet. A crystal's have r²SCAN's shift from spin–orbit coupling, which nothing else has, and a glass's lie in the tails of its bands. Against 10 measured activation energies of H₂'s reaction with dangling bonds and of the H's loss, with zero-point terms, HSE06 was 0.35 eV off on average (16% of their size). That missed our marks, but beat predicting no change between like cases. The others' mean misses were: HISS 0.36 eV (17%), r²SCAN 0.39 eV (18%). At the Si and Ge of a channel, its barriers counted from H₂ in the gas were on average 0.33 eV too low (21%), and its energies to free an H atom 0.48 eV too high (18%). Some of the measured barriers count from H₂ dissolved in the oxide, which could move that first error by 0.1 eV (6%) either way. Those are all in Si, SiGe, SiC or SiO₂, and no other material's, passivant's or step's energy was checked. r²SCAN's anharmonic X–H stretches were on average 2.6% from 12 measured ones, some of them on free surfaces. That failed our check, as it did no better between like cases than predicting no change. Against 10 measured levels of dangling bonds at Si and SiC under SiO₂, HSE06 was 0.58 eV off on average (28% of the gap). That failed our check, as it did no better between like cases than predicting no change. On Si its +1/0 levels were on average 0.31 eV too low (28%), and its 0/−1 levels 0.13 eV too high (12%). On SiC those of a C adatom over a second-layer C, which may not be the measured centre, were 2.01 eV too high (62%). Against 46 measured levels of main-group defects in bulk crystals, placed in the middle of such stacks' channels, HSE06 gave a value for 43, and was 0.13 eV off on average (7% of the gap). That missed our marks, but beat predicting no change between like cases. Against 24 measured levels of transition metals placed likewise, HSE06 was 0.18 eV off on average (13% of the gap). That passed our check. Against 9 measured levels in insulators, which are less surely assigned, HSE06 gave a value for 7, and was 0.54 eV off on average (8% of the insulator's calculated gap), mostly too low. That missed our marks, but beat predicting no change between like cases. Against 36 measured valence offsets at insulators, HSE06 was 0.73 eV off on average (36% of their size), mostly too low. That missed our marks, but beat predicting no change between like cases. HSE06's isotropic hyperfine couplings were a median of 22% from 9 measured ones. That missed our marks, but beat predicting no change between like cases."}, {"for": ["W: a dangling bond on O, backed by two Hf, with monolayer WS₂"], "about": "Plane-wave PAW DFT, with waves that fade out about a cutoff of 510 eV and end at 561, the one k-point (¼, ¼, ¼) and 0.01 eV of Gaussian smearing. The meta-GGA r²SCAN and the screened hybrid HSE06 each relaxed all the atoms, at a fixed lattice. In this stack r²SCAN has rVV10 and HSE06 has D3(BJ), and the others have no dispersion. In the model that corrects for periodic images, the sheet has its bulk crystal's permittivities over one layer's spacing, and a further 0.6 Å of vacuum, with smoothed edges, parts it from the insulator on each side. That width was fitted to the far atoms' potentials in 58 charged states of such stacks with glasses, and in five with h-BN. The learned potential PET-MAD proposed the forms. Each defect is in its lowest held charge, and a group such as OH is whole unless a note says otherwise. A layer's band edges are calculated apart, in the same functional on a k-mesh, and lined up by the potential at its inner atoms. They are the bulk material's, and lack a thin layer's confinement, though a monolayer's are those of the lone sheet. A crystal's have r²SCAN's shift from spin–orbit coupling, which nothing else has, and a glass's lie in the tails of its bands. Against 10 measured activation energies of H₂'s reaction with dangling bonds and of the H's loss, with zero-point terms, HSE06 was 0.35 eV off on average (16% of their size). That missed our marks, but beat predicting no change between like cases. The others' mean misses were: HISS 0.36 eV (17%), r²SCAN 0.39 eV (18%). At the Si and Ge of a channel, its barriers counted from H₂ in the gas were on average 0.33 eV too low (21%), and its energies to free an H atom 0.48 eV too high (18%). Some of the measured barriers count from H₂ dissolved in the oxide, which could move that first error by 0.1 eV (6%) either way. Those are all in Si, SiGe, SiC or SiO₂, and no other material's, passivant's or step's energy was checked. r²SCAN's anharmonic X–H stretches were on average 2.6% from 12 measured ones, some of them on free surfaces. That failed our check, as it did no better between like cases than predicting no change. Against 10 measured levels of dangling bonds at Si and SiC under SiO₂, HSE06 was 0.58 eV off on average (28% of the gap). That failed our check, as it did no better between like cases than predicting no change. On Si its +1/0 levels were on average 0.31 eV too low (28%), and its 0/−1 levels 0.13 eV too high (12%). On SiC those of a C adatom over a second-layer C, which may not be the measured centre, were 2.01 eV too high (62%). Against 46 measured levels of main-group defects in bulk crystals, placed in the middle of such stacks' channels, HSE06 gave a value for 43, and was 0.13 eV off on average (7% of the gap). That missed our marks, but beat predicting no change between like cases. Against 24 measured levels of transition metals placed likewise, HSE06 was 0.18 eV off on average (13% of the gap). That passed our check. Against 9 measured levels in insulators, which are less surely assigned, HSE06 gave a value for 7, and was 0.54 eV off on average (8% of the insulator's calculated gap), mostly too low. That missed our marks, but beat predicting no change between like cases. Against 36 measured valence offsets at insulators, HSE06 was 0.73 eV off on average (36% of their size), mostly too low. That missed our marks, but beat predicting no change between like cases. HSE06's isotropic hyperfine couplings were a median of 22% from 9 measured ones. That missed our marks, but beat predicting no change between like cases."}], "members": [{"member": "Mo: a dangling bond on O, backed by two Hf, with monolayer MoS₂", "note": "At mid-gap HSE06 has the charge −1 when bare, and 0 with the passivant. Bare: In HSE06's charge +1 every held start rebonded, so that the defect left the site at which it was made, or spread into the glass. A level to a charge that stayed includes that rearrangement, which needn't be undone when the carrier returns.", "HSE06": -2.03, "HISS": -2.17, "r²SCAN": -1.7}, {"member": "W: a dangling bond on O, backed by two Hf, with monolayer WS₂", "note": "At mid-gap HSE06 has the charge −1 when bare, and 0 with the passivant. Bare: In HSE06's charge +1 every held start rebonded, so that the defect left the site at which it was made, or spread into the glass. A level to a charge that stayed includes that rearrangement, which needn't be undone when the carrier returns.", "HSE06": -1.62, "HISS": -1.72, "r²SCAN": -1.35}], "agreement": {"margin": 0.05, "all methods": {"on_each_member's_sign": {"agree": 2, "disagree": 0}, "on_each_pair's_order": {"agree": 1, "disagree": 0}}, "HISS against HSE06": {"on_each_member's_sign": {"agree": 2, "disagree": 0}, "on_each_pair's_order": {"agree": 1, "disagree": 0}, "mean_difference": -0.12, "mean_absolute_difference_as_percent_of_the_mean_size": 6.6, "mean_absolute_difference_in_changes_between_members_as_percent_of_their_mean_size": 9.8}, "r²SCAN against HSE06": {"on_each_member's_sign": {"agree": 2, "disagree": 0}, "on_each_pair's_order": {"agree": 1, "disagree": 0}, "mean_difference": 0.3, "mean_absolute_difference_as_percent_of_the_mean_size": 16.4, "mean_absolute_difference_in_changes_between_members_as_percent_of_their_mean_size": 14.6}}}]}